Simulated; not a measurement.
{"formula": "Pt2Ge", "space_group": "P4/nmm", "property": "Bader charges", "method": {"name": "r²SCAN, with Bader's analysis of the density", "program": "our DFT code", "known_error": "In our tests on over 100 crystals, our DFT code's and VASP's mean charges of an element differed by 0.01 e in the median, and by about 0.3 e at most, in perchlorates, where our DFT code's match a calculation with all the electrons."}, "notes": ["Sites are numbered by element in the order of the structure's list, and are given only where an element's atoms differ by 0.05 e or more.", "A Bader charge is not an oxidation state: in a salt it's usually smaller, and in an alloy it also counts how the atoms share the space.", "Our own script averages the atoms' charges, and gives any maximum of the density on a bond between two like atoms of a non-metal or metalloid to those atoms.", "Electrons between the atoms, as in an electride, count as an atom's unless the density has a maximum there.", "The values leave out spin–orbit coupling."], "structure": {"origin_choice": 2, "cell": {"a": 3.859, "c": 6.393}, "sites": [["Pt", "2a", 0.75, 0.25, 0], ["Pt", "2c", 0.25, 0.25, 0.3675], ["Ge", "2c", 0.25, 0.25, 0.7376]], "relaxed_in": "r²SCAN", "starting_structure": "a calculated one from the Alexandria database"}, "values": {"mean_charges_e": {"Pt": -0.38, "Ge": 0.77}, "charges_of_unlike_sites_e": {"Pt1": -0.44, "Pt2": -0.32}, "mean_basin_volumes_Å3": {"Pt": 17.9, "Ge": 11.8}}, "ground_state": {"method": "r²SCAN", "program": "our DFT code", "energy_above_hull_meV_per_atom": 112, "magnetic_order": "none"}, "notes_on_the_results": {"notes": ["The remaining notes are on the crystal's structure and ground state.", "The crystal lies 112 meV per atom above another structure of this formula, one built by analogy with a form of Pt₂Si, in space group I4/mmm."]}, "run_times": {"this_property": ["Our DFT code, r²SCAN single point with Bader charges (6 atoms, 968 k-points): 17 s on 4 vCPUs (AMD EPYC)."]}}